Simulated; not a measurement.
{"formula": "Co2ZnGe2", "space_group": "Pmmn", "property": "magnetic ground state among collinear orders", "method": {"name": "r²SCAN", "program": "dft", "known_error": "On metals of V to Ni other than oxides and halides in our tests, it told rightly whether a magnet has a net moment or is an antiferromagnet in 82 of 96, made strong magnets' net moments 14% too large on average, and gave moments to 13 of 22 that have no magnetic order. Its competing phases and elements may have used any of our builds. Put on one zero, their energies agreed within 0.13 meV per atom in nine of ten, but about one magnetic run in fifty ended in another state."}, "notes": ["The moments are spins alone, and a site's is that within a sphere whose radius is about 0.4 of its atom's shortest bond.", "A label such as Co1 counts that element's sites, in the structure's order.", "r²SCAN puts the magnetic metals Cr, Fe and Co too low in energy beside many of their compounds, so one that has been made can seem unstable, most of all where that element is among its competing phases.", "Plain r²SCAN's moments in the antiferromagnetic metals that we tested were about right where the measured ones are large, but 1 to 2 μB too high where those are about 2 μB or less. Plain r²SCAN also gives moments, small or large, to many metals that have no magnetic order."], "caution": "Some of these results are doubtful; see the notes after them.", "structure": {"origin_choice": 2, "cell": {"a": 3.853, "b": 4.022, "c": 8.604}, "sites": [["Co", "2a", 0.25, 0.25, 0.0148], ["Co", "2a", 0.25, 0.25, 0.34], ["Zn", "2b", 0.25, 0.75, 0.1799], ["Ge", "2b", 0.25, 0.75, 0.4901], ["Ge", "2b", 0.25, 0.75, 0.8318]], "relaxed_in": "r²SCAN", "starting_structure": "a calculated one from the Alexandria database"}, "values": {"magnetic_order": "antiferromagnetic", "kind_of_order_is_decided_in_this_method": true, "net_moment_μB_per_formula_unit": 0.0, "site_moments_μB": {"Co1": [0.81, -0.81], "Co2": [0.28, -0.28]}, "list_of_orders": [{"order": "the ground state's order (spins opposed in half of the Co1–Co1 pairs at 2.79 Å, all of the Co1–Co2 pairs at 2.81 Å, all of the Co1–Co1 pairs at 3.84 Å and none of the Co1–Co2 pairs at 5.82 Å)", "energy_meV_per_magnetic_atom": -5.3}, {"order": "spins opposed in half of the Co1–Co1 pairs at 2.79 Å, all of the Co1–Co2 pairs at 2.81 Å, all of the Co1–Co1 pairs at 3.84 Å and all of the Co1–Co2 pairs at 5.82 Å", "energy_meV_per_magnetic_atom": -2.6}, {"order": "another order (0.4 μB on only half of the Co)", "energy_meV_per_magnetic_atom": -0.2}, {"order": "parallel spins (0.5 μB on only half of the Co)", "energy_meV_per_magnetic_atom": 0}, {"order": "spins opposed in all of the Co1–Co1 pairs at 2.79 Å and none at 3.84 Å (0.2 μB on only half of the Co)", "energy_meV_per_magnetic_atom": 17.8}]}, "ground_state": {"method": "r²SCAN", "program": "dft", "energy_above_hull_meV_per_atom": 69}, "notes_on_the_results": {"notes": ["By their coarse meshes of k-points, the list's energies can be several meV off.", "Spins are opposed in half of the Co1–Co1 pairs at 2.80 Å and in all at 3.85 Å. The spins form alternating (111) layers, 2.6 Å apart.", "This is the lowest state found from 11 collinear starts. The list's distances and energies, per magnetic atom, are from rougher runs with fewer k-points, on the structure relaxed from parallel spins. With the two compared states relaxed and with the full k-points, this state lies 9.3 meV per magnetic atom below parallel spins. The list leaves out further states, from +4.6 up. The atoms that count as magnetic here are half of the Co.", "In its magnetic order, a distortion strains the crystal by up to 0.7%, which is averaged out in the structure that is given."]}}